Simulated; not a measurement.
{"formula": "Ba2ScRuO6", "space_group": "Fm-3m", "property": "lattice thermal conductivity", "of": {"temperature_K": 300}, "method": {"name": "the phonons' Boltzmann equation with three-phonon, four-phonon and isotope scattering but none by spins, and wave-like tunnelling between branches, on forces from r²SCAN", "program": "The DFT code, phono3py 4.13 and FourPhonon 1.3, with our own scripts for the force constants", "known_error": "In our test of r²SCAN near 300 K on 44 crystals that are bonded in three dimensions, it lay typically 13% above single crystals' measured values and 50% above polycrystals', and one in ten was off by a factor of 2. None of those was a metal or a magnet, or held hydrogen."}, "notes": ["The crystal is taken as perfectly ordered, and any mixing of its elements on one kind of site, as in a solid solution, would usually lower the conductivity, and greatly if their masses differ widely.", "The conductivity is a mean over directions, for the perfect lattice as it is at 0 K, whether or not that survives to this temperature.", "The force constants were fitted to the forces in 26 randomly displaced supercells, with Born charges found by perturbation theory with PBEsol+U, on the crystal as relaxed in that, with a U of 3.5 eV on Ru.", "The strongest bonds set the cubic forces' share, which says little of a loosely held atom.", "The carriers' medians are weighted by the heat that each mode carries, and that of the free path needn't be the product of the other two. These medians follow whichever modes still carry the heat, so more scattering can raise them.", "Branches are counted from the lowest at each wavevector.", "The phonons' mesh has 729 wavevectors, and a listed mode's share of the heat is that of all its equivalent wavevectors together. The modes nearest Γ also stand for the longer waves that the mesh misses, so their shares, and those of the lowest frequencies, depend on the mesh.", "Tunnelling between branches is in the conductivity, and is left out of the shares of the heat and of the medians.", "The heat capacity and the diffusivity too are the vibrations' alone.", "Wavevectors q are in the reciprocal axes of the conventional cell.", "The remaining notes are on the crystal's structure and ground state.", "r²SCAN can choose the wrong magnetic order, or give one to a crystal that really has none."], "caution": "The crystal's structure or ground state is in some doubt; see the notes after the results.", "structure": {"cell": {"a": 8.138}, "sites": [["Ba", "8c", 0.25, 0.25, 0.25], ["Sc", "4a", 0, 0, 0], ["Ru", "4b", 0.5, 0.5, 0.5], ["O", "24e", 0.2587, 0, 0]], "relaxed_in": "r²SCAN", "starting_structure": "a calculated one from the Alexandria database"}, "values": {"conductivity_W_per_m_K": 9.5, "isotopically_pure_conductivity_W_per_m_K": 9.6, "conductivity_in_100_nm_grains_W_per_m_K": 5.5, "frequency_below_which_heat_is_carried_in_100_nm_grains_cm-1": {"50%": 101, "90%": 302}, "percent_of_heat_by_the_lowest_three_branches_in_100_nm_grains": 52, "lattice_thermal_diffusivity_mm2_per_s": 3.8, "isochoric_heat_capacity_MJ_per_m3_K": 2.5, "heat_carriers": {"median_free_path_nm": 71, "median_speed_km_per_s": 3.3, "median_lifetime_ps": 20, "percent_of_heat_capacity_that_carries_half_the_heat": 0.7}, "frequency_below_which_heat_is_carried_cm-1": {"50%": 58, "90%": 226}, "percent_of_heat_by_frequency_cm-1": {"0 to 50": 23, "50 to 100": 47, "100 to 150": 6, "150 to 200": 11, "200 to 250": 5, "250 to 300": 2, "300 to 350": 3, "over 350": 4}, "percent_of_heat_by_branch": {"1": 20, "2": 22, "3": 29, "4": 2, "5": 0, "6": 3, "7 to 30": 24}, "modes_that_carry_the_most_heat": [{"branch": 3, "at": "q = (1/9, 1/9, 1/9)", "equivalent_wavevectors": 8, "frequency_cm-1": 52, "speed_km_per_s": 6.2, "lifetime_ps": 60, "percent_of_heat": 15.4}, {"branch": 3, "at": "q = (2/9, 0, 0)", "equivalent_wavevectors": 6, "frequency_cm-1": 59, "speed_km_per_s": 5.9, "lifetime_ps": 30, "percent_of_heat": 4.8}, {"branch": 2, "at": "q = (1/9, 1/9, 1/9)", "equivalent_wavevectors": 8, "frequency_cm-1": 30, "speed_km_per_s": 3.7, "lifetime_ps": 48, "percent_of_heat": 4.3}, {"branch": 1, "at": "q = (1/9, 1/9, 1/9)", "equivalent_wavevectors": 8, "frequency_cm-1": 30, "speed_km_per_s": 3.7, "lifetime_ps": 48, "percent_of_heat": 4.3}, {"branch": 2, "at": "q = (2/9, 0, 0)", "equivalent_wavevectors": 6, "frequency_cm-1": 35, "speed_km_per_s": 3.6, "lifetime_ps": 65, "percent_of_heat": 3.9}, {"branch": 1, "at": "q = (2/9, 0, 0)", "equivalent_wavevectors": 6, "frequency_cm-1": 35, "speed_km_per_s": 3.6, "lifetime_ps": 65, "percent_of_heat": 3.9}, {"branch": 2, "at": "q = (2/9, 2/9, 0)", "equivalent_wavevectors": 12, "frequency_cm-1": 48, "speed_km_per_s": 3.4, "lifetime_ps": 44, "percent_of_heat": 3.9}, {"branch": 2, "at": "q = (1/3, 1/9, 1/9)", "equivalent_wavevectors": 24, "frequency_cm-1": 55, "speed_km_per_s": 3.2, "lifetime_ps": 26, "percent_of_heat": 3.7}], "heat_capacity_weighted_anharmonic_linewidth_percent_of_frequency": 1.7, "cubic_forces_at_classical_thermal_displacements_percent_of_harmonic": 16, "four_phonon_percent_of_heat_carrying_phonons_scattering": 5, "tunnelling_percent_of_conductivity": 3}, "ground_state": {"method": "r²SCAN", "program": "dft", "energy_above_hull_meV_per_atom": 0, "magnetic_order": "antiferromagnetic"}, "notes_on_the_results": {"notes": ["The forces are those of the antiferromagnetic state that was calculated, at 0 K. Its spins then have less symmetry than the crystal, so the fit averages the force constants over their domains, and misses the harmonic forces by 1.8%. Heat that the spins carry is left out, and so is their scattering of phonons. That scattering would lower the lattice's part, above all where the spins are disordered. In our test at 300 K, MnF₂, MnO and MnTe, and NiO and Fe₂O₃ with a U, came out at 0.7 to 1.4 times their measured conductivities, but Cr₂O₃ at 3.4 times.", "The conductivity would be 6% higher without four-phonon scattering, and 1% lower in the relaxation-time approximation.", "Our own correction for the longest sound waves, which phono3py's mesh samples poorly, gives 17% of the conductivity.", "The grains' walls are taken to scatter every phonon. The conductivity in grains includes 0.29 W/(m K) of tunnelling, which was calculated again with the walls' scattering added to the modes' widths.", "Tunnelling isn't calculated again for the mean values without four-phonon scattering and with one isotope of each element, but is held at 0.29 W/(m K).", "By the fitted force constants, the lowest optical mode at Γ is 122 cm⁻¹, with 100% of its kinetic energy on Ba; and the lowest mode of the waves that double the cell, at X, is 96 cm⁻¹, moving the atoms mostly along the wavevector, with 100% of its kinetic energy on Ba. A mode can be low because its atoms are heavy, so these shares needn't show which atom is held most loosely.", "A separate calculation of its harmonic spectrum, by frozen waves, found no imaginary mode at its own wavevectors.", "The remaining notes are on the crystal's structure and ground state.", "Without a U, the gap in r²SCAN of a compound with moments on an open d shell can be several times too narrow.", "The ground state leaves out spin–orbit coupling, which is strong on Ru, and can change or remove the moments, and with them the order and any gap."]}, "run_times": {"this_property": ["Drawing of randomly displaced supercells: 2 s on 4 vCPUs (AMD EPYC).", "r²SCAN single point, 30 runs (spin-polarised): from 14 s (60 atoms, 2×2×2 k-mesh) to 75 s (100 atoms, 12 k-points) on 16 vCPUs (AMD EPYC), summing to 18 min.", "PBEsol+U single point, 3 runs (20 atoms, spin-polarised): from 10 s (36 k-points) to 32 s (256 k-points) on 4 vCPUs (AMD EPYC), summing to 69 s.", "PBEsol+U relaxation (20 atoms, 64 k-points, spin-polarised, 5 steps): 12 s on 16 vCPUs (AMD EPYC).", "PBEsol+U single point with band energies, 2 runs (20 atoms, 150 k-points, spin-polarised): 15 s (bands at 19 k-points) and 20 s (bands at 80 k-points) on 16 vCPUs (AMD EPYC).", "PBEsol+U single point with band energies (20 atoms, 150 k-points, bands at 6 k-points, spin-polarised): 28 s on 4 vCPUs (AMD EPYC).", "PBEsol+U DFPT permittivity and Born charges with their ground state (20 atoms, 96 k-points, further k-points of its own for the field's response, spin-polarised): 70 s on 16 vCPUs (AMD EPYC).", "phono3py and FourPhonon, phonon Boltzmann transport with three-phonon scattering and randomly sampled four-phonon processes, after a fit of force constants to given forces (10 atoms, 729 three-phonon q-points): 52 s on 16 vCPUs (AMD EPYC).", "Together these used 5.6 vCPU-hours."]}}